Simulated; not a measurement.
{"formula": "Cu2MnAl", "space_group": "Fm-3m", "property": "magnetic moments under pressure", "method": {"name": "r²SCAN, from cells of slightly less and more volume with the shape and atoms relaxed, at 0 K", "program": "dft", "known_error": "In our tests of r²SCAN on three strongly magnetic metals, the net moment's fall with pressure was within 12% of the measured one in two of them, but three times too small in YFe₂, and in 29 crystals whose d ln m/d ln V was 1 or more, another meta-GGA found no magnetic order in half, and typically differed by a factor of two in the rest."}, "notes": ["The remaining notes are on the crystal's structure and ground state.", "r²SCAN can give a metal moments that are too large, or that the real one lacks, and can choose the wrong order."], "values": {"log_moment_slope_with_log_volume": 0.46, "hydrostatic_bulk_modulus_GPa": 131}, "measured": ["The measured bulk modulus is 109.9 GPa, at 300 K, from the elastic constants (assessed by Wu et al., arXiv:1704.01752, 2017).", "Crystals usually soften as they warm, so a modulus that is measured at room temperature tends to lie below the true one at 0 K.", "Measured: bulk modulus 109.9 GPa (300 K, from the elastic constants measured by Michelutti et al.)."], "structure": {"cell": {"a": 5.907}, "sites": [["Cu", "8c", 0.25, 0.25, 0.25], ["Mn", "4a", 0, 0, 0], ["Al", "4b", 0.5, 0.5, 0.5]], "relaxed_in": "r²SCAN", "starting_structure": "a measured one from the Crystallography Open Database"}, "ground_state": {"method": "r²SCAN", "program": "dft", "energy_above_hull_meV_per_atom": 0, "magnetic_order": "ferromagnetic"}, "notes_on_the_results": {"notes": ["With 2% less and more volume (steps of 0.02 in ln V), and the shape and atoms relaxed, in the same magnetic order, the pressure changes by +2.75 and −2.49 GPa, which is a bulk modulus of 131 GPa.", "The integral of the spin density's size, which is 1.10 μB per atom, changes by −0.92% when squeezed and by +0.91% when stretched, so d ln m/d ln V is 0.46. The net moment changes by −0.031 and +0.034 μB per formula unit."]}, "run_times": {"this_property": ["r²SCAN relaxation in a fixed cell, 3 runs (4 atoms, 16×16×16 k-mesh, spin-polarised, 1 step): 17 to 29 s each on 16 vCPUs (AMD EPYC), summing to 64 s."]}}